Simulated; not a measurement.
{"formula": "Dy2S3", "space_group": "Pnma", "property": "relaxed structure and ground state", "method": {"name": "r²SCANh", "program": "our DFT code", "in_general": "The crystal is relaxed with density functional theory in our DFT code, a plane-wave PAW code, using r²SCANh, a hybrid of r²SCAN with a tenth of exact exchange, with spin. DFT starts from a learned potential's guess (PET-MAD or PET-OMat) where that lies near the starting structure, and from the starting structure too where the guess goes far. A few collinear magnetic orders are tried wherever a moment survives, and the relaxation keeps the starting symmetry unless such an order lowers it. All this is at 0 K, for perfectly ordered crystals, without zero-point energy, spin–orbit coupling, a Hubbard U or long-range dispersion forces. Here r²SCAN relaxes each crystal first and searches its magnetic orders. r²SCANh then relaxes it again on a coarser k-mesh, and its energy is corrected to the usual mesh by the change that r²SCAN shows between the two. That leaves an error of about 2 meV per atom in an insulator, and up to 20 in a metal. Where both functionals give a crystal no moments and a gap of over 0.15 eV, and r²SCAN shows that the coarser mesh displaces its structure, that is corrected in the same way.", "caveats": ["Holding 4f in the core can leave false steps in formation energy against La and Lu, which keep it in the valence. We haven't measured them in r²SCANh. A frozen 4f shell overstates the lanthanides' contraction. In our r²SCAN tests against measured cells, insulators' volumes were typically 2% too large with Pr or Nd and 1 to 2% too small with Dy to Tm, against 0.5% too large with Y, La or Lu.", "Our PAW files hold the 4f electrons of Dy in the core, as those of a trivalent ion, so its 4f moments and levels are left out unless a method treats that shell by name."]}, "notes": ["Dy is calculated as trivalent, with its 4f electrons held in the core, so their moment and levels are left out. Its PAW file is pslibrary's, regenerated by Quantum ESPRESSO 7.5's atomic code with an added f projector that was set by agreement with VASP.", "Holding 4f in the core can leave false steps in formation energy against La and Lu, which keep it in the valence. We haven't measured them in r²SCANh. A frozen 4f shell overstates the lanthanides' contraction. In our r²SCAN tests against measured cells, insulators' volumes were typically 2% too large with Pr or Nd and 1 to 2% too small with Dy to Tm, against 0.5% too large with Y, La or Lu."], "values": {"volume_Å3_per_atom": 21.4, "density_g_per_cm3": 6.54, "formation_energy_eV_per_atom": -2.436, "band_gap_eV": 1.55, "least_direct_gap_eV": 1.59, "magnetic_order_without_4f_moments": "none"}, "structure": {"cell": {"a": 7.296, "b": 3.873, "c": 15.144}, "sites": [["Dy", "4c", 0.1395, 0.25, 0.2048], ["Dy", "4c", 0.2664, 0.25, 0.9575], ["S", "4c", 0.0106, 0.25, 0.3926], ["S", "4c", 0.1519, 0.25, 0.7816], ["S", "4c", 0.377, 0.25, 0.5679]], "relaxed_in": "r²SCANh", "starting_structure": "a measured one from the Crystallography Open Database", "before_relaxation": {"space_group": "Pnma", "cell": {"a": 7.284, "b": 3.881, "c": 15.143}, "sites": [["Dy", "4c", 0.1406, 0.25, 0.2043], ["Dy", "4c", 0.2669, 0.25, 0.9571], ["S", "4c", 0.0093, 0.25, 0.3921], ["S", "4c", 0.1499, 0.25, 0.7816], ["S", "4c", 0.3754, 0.25, 0.567]]}}, "measured": ["Measured at an unlisted temperature: a = 7.284 Å, b = 3.881 Å and c = 15.143 Å (Meetsma et al., Acta Crystallographica C, 1991; COD 2000171). The relaxed volume is the same. In the measured cell, the relaxed fractional coordinates put every atom within 0.02 Å of its measured place."], "notes_on_the_results": {"notes": ["Relaxed Dy₂S₃: space group Pnma, 20 atoms in the primitive cell, 21.40 Å³ per atom, 6.54 g/cm³", "Neighbours: Dy1 has 8 S at 2.72 to 3.08 Å. Dy2 has 7 S at 2.71 to 2.88 Å. S1 has 5 Dy at 2.71 to 3.08 Å. S2 has 5 Dy (2 at 2.72, 1 at 2.79 and 2 at 2.88 Å). S3 has 5 Dy (2 at 2.76, 2 at 2.84 and 1 at 2.87 Å). The shortest Dy–Dy distance is 3.86 Å.", "Formation energy: −2.436 eV per atom, from hcp Dy (space group P6_3/mmc, with weak ferromagnetic 5d moments in r²SCANh) and orthorhombic S₈ (space group Fddd).", "Magnetism: no moments. Dy's 4f moment is left out, since its 4f electrons are held in the core.", "r²SCAN had relaxed the crystal to 21.45 Å³ per atom.", "Band gap (r²SCANh): 1.55 eV, indirect, from a point near k = (0.4, 0, 0) to Γ. The least direct gap is 1.59 eV, at Γ. On this structure r²SCAN's gap is 1.03 eV, and its least direct gap is 1.06 eV. Here k is in the reciprocal axes of the conventional cell."]}, "run_times": {"this_calculation": ["The learned potential PET-OMat, first guess at the structure, which DFT may not use (20 atoms): 9 s on 4 vCPUs (Intel Xeon).", "Our DFT code, r²SCAN single point, 4 runs (20 atoms): from 22 s (18 k-points) to 54 s (96 k-points) on 4 vCPUs (Intel Xeon), summing to 2.5 min.", "Our DFT code, r²SCAN relaxation (20 atoms, 24 k-points, 5 steps): 10 s on 16 vCPUs (Intel Xeon).", "Our DFT code, r²SCANh relaxation (20 atoms, 18 k-points, 4 steps): 3.3 min on 16 vCPUs (AMD EPYC).", "Our DFT code, r²SCAN single point with band energies, 2 runs (20 atoms, 24 k-points): 6 s (bands at 23 k-points) and 8 s (bands at 57 k-points) on 16 vCPUs (AMD EPYC).", "Our DFT code, r²SCAN single point with band energies (20 atoms, 24 k-points, bands at 7 k-points): 28 s on 4 vCPUs (Intel Xeon).", "Our DFT code, r²SCANh single point with band energies (20 atoms, 32 k-points, bands at 2 k-points): 75 s on 32 vCPUs (AMD EPYC).", "Together these used 1.9 vCPU-hours."]}}